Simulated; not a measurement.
{"title": "The residual resistivity of PtAl2 (fluorite) with a long-range order of 0.00", "composition, at.%": {"Al": 66.7, "Pt": 33.3}, "the perfect crystal": "PtAl2 (fluorite), Fm-3m (225)", "series": ["The residual resistivity of PtAl2 (fluorite) as it loses its order", "The residual resistivity of aluminides with a long-range order of about 0"], "method": "The Kubo–Greenwood formula, summed by our own script on the levels and velocities of plane-wave PAW DFT in VASP 6.6.1, in r²SCAN, PBEsol and LDA, all on structures that PBEsol relaxed at 400 eV on 2×2×2 k-points. Each method has one self-consistent run on each cell, on 8 other inequivalent k-points, at 400 eV, with a Gaussian smearing of 0.1 eV and the PBE PAW datasets Al and Pt. The runs have no spin, and no moments were tried. A periodic cell conducts perfectly by itself, so each one's conductivity, as a mean over directions, was summed with an added scattering rate η of 0.1 to 0.5 eV (a Lorentzian's half width), and fitted to 1/(ρ + aη) + cη. The result is the cells' mean ρ, and the extrapolation is our own. The atoms are at rest, so it leaves out phonons, as well as grain boundaries, surfaces, spin–orbit coupling and localisation beyond the cell.", "structures found by": "Three supercells of different shapes each had 138 Al and 69 Pt sites. In each, 46 random atoms of each element swapped places. The long-range order is 1 less the shares of each element's sites that hold the other, so that 0 is random. Each cell was shaken and relaxed on the learned potential PET-MAD, and PBEsol then relaxed its atoms and its cell. The disorder is frozen in, and wasn't annealed. We didn't calculate whether the crystal would hold so much, or would hold it in this form, so a real film may instead have other defects, clusters or a second phase.", "our tests": "We compared about 680 of our results with about 3 defects for each 100 sites, in PBEsol, with the dilute limit by another method and program, which they needn't match exactly. In hosts with ample carriers, about 530 defects with no spin gave a median of 0.99 times that limit, with four fifths between 0.78 and 1.22 times, and all between 0.3 and 2.5. Another 70 weak scatterers, whose limit is under 5 µΩ·cm, gave 0.8 to 2.3 times, and 34 that were run with spin 0.2 to 1.9. In semimetals and other hosts with few carriers, 46 gave 0.1 to 3.3 times. That leaves out the cases that we call unresolved and ten whose guests lay in another place, and no larger amount was compared. The functionals share these errors, so their spread is no bound on them.", "lab check": "This method narrowly passed its lab check on crystals. r²SCAN (or PBEsol, for three with moments) was off by a factor of 1.32 on average, where our limit for passing is 1.35, against the measured residual resistivities of 21 crystals with 2 to 26% of vacancies or solutes. It gave 0.6 to 1.3 times the measured value, but 3.5 times for one nitride whose perfect crystal is unstable. It put in the right order all ten pairs that differ only in amount, and whose measured values differ by over 20%. None had interstitials or exchanged atoms, and none was of NiAl, TiN, Ru, Mo, Rh or Ir.", "doubts": ["Some of these results are doubtful; see the notes after them."], "results": {"r²SCAN": {"the residual resistivity, in µΩ·cm": 155, "the same from each cell alone, µΩ·cm": [156, 163, 145], "the same from η of 0.2 to 0.6 eV, µΩ·cm": 156, "states at the Fermi level, per eV and atom": 0.27, "the perfect crystal's states there": 0.39, "energy over the perfect crystal, eV per atom": 0.284}, "PBEsol": {"the residual resistivity, in µΩ·cm": 145, "the same from each cell alone, µΩ·cm": [146, 154, 135], "the same from η of 0.2 to 0.6 eV, µΩ·cm": 146, "states at the Fermi level, per eV and atom": 0.29, "the perfect crystal's states there": 0.41, "energy over the perfect crystal, eV per atom": 0.234}, "LDA": {"the residual resistivity, in µΩ·cm": 144, "the same from each cell alone, µΩ·cm": [145, 153, 134], "the same from η of 0.2 to 0.6 eV, µΩ·cm": 145, "states at the Fermi level, per eV and atom": 0.29, "the perfect crystal's states there": 0.41, "energy over the perfect crystal, eV per atom": 0.246}}, "the methods' range, as % of their mean": 7, "each element's rough share of the states at the Fermi level within the atoms' spheres, in r²SCAN, %": {"Al": 30, "Pt": 70}, "the relaxed cells, in PBEsol": {"density, g/cm³": 8.51, "the perfect crystal's density, g/cm³": 8.07, "swelling over the perfect crystal with as many sites, % by volume (unsure by 0.5 points or more)": -5.1, "the largest principal strain of any cell against the perfect crystal, at equal volumes, % (unsure by up to 2 points)": 9.0, "rms move of the atoms from their sites, Å": 1.42, "shortest and typical distance from an atom of the first element to the nearest of the second, Å": {"Pt–Pt": [2.71, 2.88], "Pt–Al": [2.38, 2.48], "Al–Al": [2.53, 2.7]}}, "the first cell": {"vectors, Å": [[6.715, -8.237, 9.042], [-12.03, -8.033, -3.748], [8.601, -8.639, -11.471]], "atoms, Å": [["Al", -0.07, -15.08, -10.69], ["Al", 4.78, -11.48, -9.12], ["Al", -7.83, -8.92, -1.61], ["Al", 4.77, -12.52, -11.63], ["Al", 6.25, -9.67, -7.61], ["Al", 7.44, -10.1, -9.97], ["Al", -1.94, -3.59, -2.16], ["Al", 5.06, -16.68, -5.21], ["Al", -0.84, -18.03, -8.57], ["Al", 7.97, -13.18, -4.56], ["Al", 3.4, -16.5, -9.92], ["Al", 6.68, -12.49, -7.39], ["Al", -1.47, -17.34, -11.18], ["Al", 1.16, -15.84, -8.29], ["Al", 9.17, -12.5, -8.76], ["Al", 8.18, -15.14, -2.08], ["Al", 7.69, -16.67, -4.22], ["Al", 10.47, -11.72, -1.87], ["Al", 2.39, -17.38, -5.96], ["Al", 10.02, -14.91, -5.15], ["Al", 4.87, -18.44, -1.77], ["Al", 9.08, -14.65, 1.84], ["Al", 10.59, -15.87, -0.69], ["Al", 8.47, -19.36, -4.09], ["Al", 1.11, -21.48, -4.66], ["Al", 10.99, -14.25, -2.72], ["Al", -1.6, -12.77, -10.19], ["Al", 0.13, -9.5, -8.91], ["Al", -4.37, -15.61, -12.57], ["Al", -1.59, -14.78, -8.14], ["Al", 2.91, -12.6, -3.99], ["Al", -3.4, -16.84, -9.3], ["Al", 2.81, -13.06, -7.97], ["Al", 3.52, -8.39, -5.58], ["Al", 3.43, -9.49, -7.96], ["Al", 6.18, -8.78, -4.22], ["Al", 2.6, -10.12, -10.4], ["Al", -4.16, -13.99, -8.73], ["Al", -2.02, -12.18, -7.67], ["Al", 5.25, -7.18, -7.41], ["Al", 1.58, -14.57, -5.64], ["Al", -0.14, -16.75, -5.92], ["Al", 5.74, -11.91, -3.67], ["Al", 4.52, -13.9, -5.78], ["Al", -1.27, -14.76, -4.53], ["Al", 4.4, -11.21, -6.1], ["Al", 1.51, -18.65, -2.32], ["Al", 5.16, -13.68, 0.42], ["Al", 5.4, -15.63, -1.51], ["Al", 7.71, -12.11, 0.87], ["Al", 3.4, -15.43, -3.47], ["Al", -1.41, -17.66, -3.71], ["Al", 2.66, -14.49, -0.84], ["Al", 8.48, -10.87, -3.44], ["Al", -7.57, -12.7, -7.15], ["Al", -0.89, -7.6, -6.94], ["Al", -0.7, -20.4, -2.9], ["Al", -4.88, -11.26, -7.08], ["Al", -1.63, -9.32, -4.22], ["Al", -6.21, -12.06, -9.37], ["Al", 2.37, -9.73, -1.65], ["Al", 1.42, -10.27, -4.48], ["Al", 0.63, -11.75, -6.71], ["Al", -1.89, -15.9, -1.77], ["Al", 1.73, -12.04, 2.85], ["Al", 7.84, -9.07, 1.17], ["Al", 5.22, -9.03, 2.33], ["Al", -0.03, -14.0, -2.08], ["Al", -3.78, -14.11, -3.24], ["Al", -4.16, -16.21, -5.2], ["Al", -0.49, -11.17, -2.38], ["Al", 2.5, -14.67, 1.75], ["Al", 0.77, -16.56, -0.22], ["Al", -3.17, -17.42, 1.13], ["Al", 3.03, -11.77, 0.36], ["Al", 5.69, -11.03, -0.9], ["Al", 0.72, -4.61, -3.86], ["Al", 0.76, -7.47, -4.77], ["Al", -0.73, -18.34, 1.25], ["Al", -4.7, -6.5, -4.51], ["Al", 9.47, -11.9, 3.19], ["Al", -4.35, -9.5, -4.52], ["Al", -0.95, -6.73, -2.2], ["Al", -6.72, -10.52, -5.1], ["Al", 2.58, -3.45, -2.01], ["Al", 3.47, -17.49, 0.97], ["Al", -5.24, -12.5, -1.09], ["Al", -0.22, -10.72, 1.21], ["Al", -5.76, -14.24, -5.88], ["Al", -0.57, -8.8, -0.44], ["Al", -2.01, -11.99, -5.04], ["Al", 1.7, -6.67, -2.22], ["Al", -3.25, -11.31, -2.7], ["Al", 3.92, -7.53, -3.2], ["Al", -1.96, -13.14, 2.35], ["Al", 2.8, -9.7, 4.59], ["Al", -2.05, -12.36, -0.49], ["Al", 2.05, -8.49, 1.72], ["Al", 3.75, -7.0, 4.18], ["Al", 0.69, -13.04, 0.52], ["Al", 4.44, -5.51, 1.72], ["Al", 3.68, -7.2, -0.54], ["Al", -1.24, -14.03, 5.32], ["Al", -5.45, -4.79, -2.22], ["Al", -1.43, -16.09, 2.79], ["Al", 5.73, -9.09, 7.7], ["Al", 6.07, -8.7, 4.93], ["Al", -3.86, -14.89, 3.53], ["Al", 5.23, -11.41, 4.09], ["Al", -3.59, -14.67, 0.5], ["Al", 6.34, -20.03, -5.96], ["Al", -10.19, -9.13, -4.82], ["Al", 4.94, -14.27, -9.21], ["Al", -1.23, -3.99, 0.59], ["Al", -5.06, -7.84, -1.97], ["Al", -10.47, -9.63, -2.13], ["Al", -2.06, -5.92, -4.74], ["Al", -5.42, -9.96, -0.07], ["Al", 7.0, -15.02, -6.43], ["Al", -6.78, -11.52, 1.63], ["Al", -1.21, -8.25, 2.41], ["Al", 9.24, -11.37, -6.4], ["Al", -2.54, -7.04, 0.03], ["Al", 2.17, -4.43, 0.48], ["Al", 0.32, -6.43, 0.59], ["Al", 4.25, -20.31, -7.95], ["Al", -5.76, -14.01, 1.82], ["Al", -2.94, -9.7, 0.85], ["Al", 0.77, -7.43, 4.12], ["Al", 0.75, -19.96, -7.27], ["Al", 4.93, -17.55, -7.88], ["Al", 11.34, -12.99, -7.02], ["Al", 5.18, -9.93, -11.37], ["Al", 2.45, -22.42, -6.93], ["Al", 3.68, -20.7, -3.65], ["Al", 3.47, -8.07, 6.73], ["Al", -1.39, -15.44, -13.19], ["Al", 1.87, -13.26, -10.9], ["Pt", -4.81, -6.09, -0.06], ["Pt", -2.64, -15.02, -10.76], ["Pt", 2.49, -18.29, -8.26], ["Pt", 3.51, -15.53, -7.39], ["Pt", -2.39, -16.71, -6.94], ["Pt", 7.44, -14.39, -8.92], ["Pt", 3.37, -18.11, -3.88], ["Pt", 2.82, -20.06, -5.93], ["Pt", 7.11, -17.49, -6.52], ["Pt", 10.43, -12.44, -4.42], ["Pt", 0.48, -11.24, -10.68], ["Pt", -5.07, -13.39, -11.28], ["Pt", 3.02, -16.83, -1.38], ["Pt", 0.42, -13.42, -8.7], ["Pt", 4.43, -13.21, -1.99], ["Pt", 8.46, -10.48, -0.91], ["Pt", 6.99, -10.8, -5.51], ["Pt", 0.58, -18.87, -4.76], ["Pt", 7.24, -12.8, -1.9], ["Pt", -0.81, -18.32, -1.31], ["Pt", 6.08, -14.71, -3.86], ["Pt", 7.18, -15.11, 0.22], ["Pt", 1.06, -17.0, 2.35], ["Pt", 9.54, -13.58, -0.44], ["Pt", -1.26, -10.09, -6.68], ["Pt", 2.67, -5.89, -4.72], ["Pt", -3.72, -11.48, -9.39], ["Pt", 0.39, -12.75, -4.31], ["Pt", -3.17, -14.03, -6.17], ["Pt", 6.08, -7.31, 0.46], ["Pt", 5.43, -6.51, -5.0], ["Pt", -4.69, -12.09, -4.72], ["Pt", 1.35, -9.01, -6.71], ["Pt", 1.74, -12.29, -1.72], ["Pt", 3.85, -9.46, 0.36], ["Pt", 3.88, -10.17, -3.75], ["Pt", 5.5, -8.76, -1.84], ["Pt", 6.72, -13.58, 2.91], ["Pt", 5.26, -11.55, 1.56], ["Pt", 7.39, -10.51, 3.17], ["Pt", -1.12, -14.67, 0.23], ["Pt", -6.71, -8.04, -3.97], ["Pt", -3.03, -7.95, -5.83], ["Pt", 2.04, -5.96, 2.5], ["Pt", -7.54, -11.28, -0.72], ["Pt", 0.27, -8.81, -2.74], ["Pt", -7.54, -12.9, -4.57], ["Pt", -4.05, -12.04, 1.06], ["Pt", 3.07, -12.19, 4.93], ["Pt", 0.22, -14.23, 2.86], ["Pt", -5.9, -14.89, -0.55], ["Pt", -7.28, -6.55, -1.37], ["Pt", 7.03, -10.6, 6.17], ["Pt", -5.56, -10.31, -2.54], ["Pt", -8.54, -10.42, -3.47], ["Pt", -3.25, -6.1, -2.4], ["Pt", 0.34, -4.74, -1.31], ["Pt", 0.96, -17.42, -10.4], ["Pt", 6.13, -18.59, -4.0], ["Pt", -2.03, -10.75, 3.02], ["Pt", 9.95, -16.62, -3.15], ["Pt", 0.65, -9.77, 3.33], ["Pt", 12.59, -14.15, -5.07], ["Pt", -0.68, -13.15, -12.46], ["Pt", 4.87, -21.99, -6.0], ["Pt", 2.37, -10.46, 7.05], ["Pt", 12.81, -15.82, -1.98], ["Pt", 0.11, -11.95, 4.97], ["Pt", -3.12, -16.37, -14.81]]}, "notes_on_the_results": {"doubts": ["In the relaxation up to 93% of a cell's atoms on sites moved by over 0.6 Å, so the lattice has partly rebuilt itself, and the name says only how it began.", "A cell changed its shape by 9%, which a film's surroundings might not allow."]}, "run_times": ["relaxations with the learned potential PET-MAD, and not DFT, 4 runs (207 atoms): 24 to 187 s each on 4 vCPUs (Intel Xeon).", "PBEsol relaxation, in VASP, 7 runs (207 atoms): 331 to 4,407 s each on 32 vCPUs (AMD EPYC, Intel Xeon).", "r²SCAN single point with optical matrix elements, in VASP, 6 runs (207 atoms): 1,769 to 3,039 s each on 32 vCPUs (AMD EPYC, Intel Xeon).", "PBEsol single point with optical matrix elements, in VASP, 6 runs (207 atoms): 862 to 1,652 s each on 32 vCPUs (AMD EPYC, Intel Xeon).", "LDA single point with optical matrix elements, in VASP, 6 runs (207 atoms): 778 to 1,551 s each on 32 vCPUs (AMD EPYC, Intel Xeon)."]}